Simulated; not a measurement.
{"formula": "Co3OF5", "space_group": "Cm", "property": "refractive index and optical absorption", "method": {"name": "r²SCAN+U by independent particles, moved to HSE06's gap, without excitons, local fields, phonons or spin–orbit coupling", "program": "dft", "known_error": "We have no test on magnets, and in our tests on 54 other crystals with direct gaps over 1.2 eV, it missed the refractive index measured below the gap by 3% on average."}, "notes": ["In a magnet one shift for all transitions is crude, and those within an ion's own shell, which colour many such crystals, are missing.", "The onsets share the error of HSE06's gap. In our tests on 44 magnetic insulators of 3d metals, HSE06 missed the measured gap, mostly an edge of absorption, by 0.7 eV on average, and was usually too wide.", "Coordinates of k are in the reciprocal axes of the conventional cell.", "The remaining notes are on the crystal's structure and ground state.", "In our tests on five chlorides and bromides, the gap in r²SCAN with a U was up to 1.5 eV too narrow. We have tested no fluoride, whose gap may be several eV too narrow.", "r²SCAN+U can choose the wrong magnetic order, or give one to a crystal that really has none."], "structure": {"cell": {"a": 8.991, "b": 6.696, "c": 7.156, "beta": 109.6}, "sites": [["Co", "2a", 0, 0, 0], ["Co", "2a", -0.0019, 0, 0.5224], ["Co", "2a", 0.3186, 0, 0.8639], ["Co", "2a", 0.3342, 0, 0.3361], ["Co", "2a", 0.6522, 0, 0.1862], ["Co", "2a", 0.6578, 0, 0.6863], ["O", "2a", 0.0906, 0, 0.8197], ["O", "2a", 0.4229, 0, 0.1558], ["F", "2a", 0.2349, 0, 0.5479], ["F", "2a", 0.5523, 0, 0.8867], ["F", "2a", 0.763, 0, 0.4827], ["F", "2a", 0.8935, 0, 0.2106], ["F", "4b", 0.1556, 0.1932, 0.1909], ["F", "4b", 0.3265, 0.3059, 0.8561], ["F", "4b", 0.4907, 0.1965, 0.516]], "relaxed_in": "r²SCAN+U (U = 2.3 eV on Co)", "starting_structure": "a calculated one from the Materials Project"}, "values": {"refractive_index_at_long_wavelengths": 1.81, "electronic_permittivity": 3.28, "refractive_index_at_589_nm": 1.93, "refractive_index_at_589_nm_by_polarisation": {"along b": 1.63, "at 47° from a": 1.79, "at 27° from c": 2.3}, "birefringence_at_long_wavelengths": 0.459, "birefringence_at_589_nm": 0.663, "abbe_number": null, "onset_of_direct_absorption_at_1_per_μm_eV": 2.69, "onset_of_direct_absorption_at_10_per_μm_eV": 2.98, "direct_absorption_at_589_nm_per_μm": 0}, "ground_state": {"method": "r²SCAN+U", "program": "dft", "energy_above_hull_meV_per_atom": 46, "magnetic_order": "ferrimagnetic", "kind_of_order_is_decided_in_this_method": false}, "notes_on_the_results": {"notes": ["Every transition is moved up by 1.14 eV, which makes the least direct gap 2.65 eV, as in HSE06. The band gap in HSE06 is 2.34 eV, and without a phonon or the flip of a spin nothing is absorbed between the two.", "The transition across r²SCAN+U's least direct gap, at the zone-boundary point k = (1, 0, 0), is forbidden or nearly so: its Kane energy 2|p|²/m is under 0.01 eV. No transition at that point up to 3.0 eV higher has a mean Kane energy of 1 eV.", "The polarisations' onsets lie close together: their spread, from where one reaches 1 per μm to where all do, is 0.02 eV.", "Up to 10 eV, the mean ε₂, smoothed by 0.1 eV, has 6 peaks, of which the lowest in energy and the most prominent are 3.0 at 3.4 eV, 3.8 at 4.0 eV, 1.6 at 5.1 eV and 1.1 at 6.0 eV.", "The mean index rises by 0.1596 from 656 to 486 nm, for an Abbe number of 5.8, which doesn't count, since the crystal absorbs at or near those wavelengths.", "Sunlight (AM1.5G) offers 8.4 mA/cm² above the band gap of 2.34 eV, of which a film 500 nm thick on a mirror, with no reflection at its front, absorbs 3.9 by direct transitions. With only the radiative loss of a perfect absorber with that gap, a film's efficiency would be 7.1%."]}, "run_times": {"this_property": ["HSE06 single point with band energies (18 atoms, 45 k-points, bands at 7 k-points, spin-polarised): 2.3 min on 16 vCPUs (Intel Xeon).", "r²SCAN+U single point with independent-particle optics (18 atoms, 192 k-points, 171 bands, k·p interpolation between the k-points, spin-polarised): 3.1 min on 16 vCPUs (Intel Xeon).", "r²SCAN+U single point with independent-particle optics (18 atoms, 192 k-points, 1 k-point for the optics, 55 empty bands, spin-polarised): 77 s on 16 vCPUs (AMD EPYC).", "Together these used 1.8 vCPU-hours."]}}